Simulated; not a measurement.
{"formula": "In3GaAs4", "space_group": "P-43m", "property": "core-level binding energy in X-ray photoemission", "of": {"line": "In 3d5/2"}, "method": {"name": "HSE06 without the valence electrons' spin–orbit coupling, with a core electron taken out of one atom in a supercell of 32 atoms, and the valence electrons relaxed (ΔSCF)", "program": "dft", "known_error": "In our tests without moments, this calculation in HSE06 put 15 measured lines of elements past Ti too low by 0.4 to 2.8 eV, so only differences between one element's crystals should be set against measurements."}, "notes": ["The hole leaves the supercell charged. The DFT code adds 0.17 eV for its periodic images, with the electrons' permittivity of 13.1 that it gives in r²SCAN.", "Counted from the valence band's top, an energy tells as much of that top as of the atom's charge, and a spectrum that is counted from the Fermi level would lie higher.", "The energies are the calculation's own, with no measured line to set their scale. In the supercell, the DFT code's search for a lower state of the electrons was off. Satellites, vibrations and surfaces are left out."], "caution": "The crystal's structure or ground state is in some doubt; see the notes after the results.", "values": {"binding_energy_from_the_valence_band_top_eV": 441.28, "counted_from": "the valence band's top"}, "structure": {"cell": {"a": 5.973}, "sites": [["In", "3c", 0, 0.5, 0.5], ["Ga", "1a", 0, 0, 0], ["As", "4e", 0.2395, 0.2395, 0.2395]], "relaxed_in": "r²SCAN+rVV10", "starting_structure": "an ordered model of a disordered alloy, made by putting other elements into a structure from the Materials Project or the Crystallography Open Database and relaxing it with the learned potential PET-OMat"}, "ground_state": {"method": "r²SCAN+rVV10", "program": "dft", "energy_above_hull_meV_per_atom": 15, "magnetic_order": "none"}, "notes_on_the_results": {"notes": ["The same calculation in plain r²SCAN gives 443.83 eV. Part of that difference is the core's own, and alike in all of the element's crystals.", "The remaining notes are on the crystal's structure and ground state.", "In r²SCAN+rVV10, a gap as narrow as this crystal's is often half the real one, or less."]}, "run_times": {"this_property": ["HSE06 single point (8 atoms, 32 k-points): 10 s on 16 vCPUs (AMD EPYC).", "r²SCAN DFPT permittivity and Born charges with their ground state (8 atoms, 256 k-points, 256-point k-mesh for the density and further k-points of its own for the field's response): 31 s on 16 vCPUs (AMD EPYC).", "pydefect, image-charge correction: 2 s on 4 vCPUs (AMD EPYC).", "HSE06 ΔSCF core-level binding energy from a ground state and a spin-polarised core-hole run (32 atoms, 2×2×2 k-mesh): 14 min on 16 vCPUs (AMD EPYC).", "r²SCAN+rVV10 single point (8 atoms, 32 k-points): 6 s on 4 vCPUs (AMD EPYC).", "r²SCAN single point (8 atoms, 32 k-points): 7 s on 4 vCPUs (AMD EPYC).", "r²SCAN ΔSCF core-level binding energy from a ground state and a spin-polarised core-hole run (32 atoms, 2×2×2 k-mesh): 36 s on 16 vCPUs (AMD EPYC).", "Together these used 4.2 vCPU-hours."]}}